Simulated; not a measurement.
{"formula": "C6H7BrN2O3Pb", "space_group": "P2_1/c", "property": "surface energy and band edges", "of": {"face": "(0 0 1)", "termination": "H, with 2 H (out of H2N) at 0.45 Å, N (out of H2N) at 0.63 Å, C at 0.84 Å and C at 1.15 Å beneath it as cut"}, "method": {"name": "r²SCAN+rVV10 on a slab, with HSE06 for the band edges that are marked so", "program": "dft", "known_error": "In our tests on ten faces, ionisation energies were on average 0.4 eV off in HSE06 and 0.8 in r²SCAN, and up to 1.1 and 1.7 too low (MgO), and seven faces' affinities 0.3 and 0.4 eV off on average, and up to 0.9 and 1.2; the surface energy is untested."}, "notes": ["Layers, chains or molecules can stay where the learned potential left them, with forces under the limit, so the outer atoms' moves are unsure.", "The cut isn't flat, but goes round some atoms.", "The cut breaks only hydrogen bonds, 4.0 H···N (1.76 Å) per nm², for the two new faces together.", "The slab is bare and stoichiometric. A learned potential (PET-OMat) chose its cut and starting positions, from which r²SCAN+rVV10 relaxed it, with its middle held. A reconstruction may have been missed.", "The remaining notes are on the crystal's structure and ground state.", "The gap in r²SCAN+rVV10 is typically 20 to 30% too narrow, by our tests."], "caution": "The crystal's structure or ground state is in some doubt; see the notes after the results.", "values": {"surface_energy_J_per_m2": 0.23, "cleavage_energy_meV_per_A2": 29.3, "ionisation_energy_eV": 5.79, "electron_affinity_eV": 3.59, "ionisation_energy_hse06_eV": 6.21, "electron_affinity_hse06_eV": 3.15, "gap_at_face_eV": 2.2, "tensile_surface_stress_averaged_over_directions_N_per_m": 0.1, "outer_atoms_move_out_from_slab_middle_A": {"H": -0.28}}, "structure": {"cell": {"a": 7.499, "b": 6.69, "c": 18.807, "beta": 96.97}, "sites": [["Pb", "4e", 0.2022, 0.2328, 0.2174], ["C", "4e", 0.038, 0.0861, 0.8611], ["C", "4e", 0.132, 0.2306, 0.393], ["C", "4e", 0.1467, 0.1944, 0.4662], ["C", "4e", 0.2732, 0.5665, 0.877], ["C", "4e", 0.2844, 0.6065, 0.9505], ["C", "4e", 0.3624, 0.7054, 0.4829], ["O", "4e", 0.0187, 0.0704, 0.7929], ["O", "4e", 0.0185, 0.039, 0.0981], ["O", "4e", 0.2337, 0.5459, 0.1387], ["N", "4e", 0.1979, 0.1002, 0.3492], ["N", "4e", 0.2223, 0.0276, 0.4943], ["H", "4e", 0.0954, 0.1992, 1.0023], ["H", "4e", 0.237, -0.0262, 0.5867], ["H", "4e", 0.2574, 0.6191, 0.5047], ["H", "4e", 0.3263, 0.6711, 0.8406], ["H", "4e", 0.3149, 0.6554, 0.1542], ["H", "4e", 0.4208, 0.6147, 0.4436], ["H", "4e", 0.4647, 0.7384, 0.5279], ["Br", "4e", 0.491, 0.5616, 0.6885]], "relaxed_in": "r²SCAN+rVV10", "starting_structure": "a measured one from the Crystallography Open Database", "slab": {"atoms": 160, "thickness_A": 37.3, "surface_cell": {"a": 6.69, "b": 7.5, "gamma": 90.0}}}, "ground_state": {"method": "r²SCAN+rVV10", "program": "dft", "energy_above_hull_meV_per_atom": 172, "magnetic_order": "none"}, "notes_on_the_results": {"notes": ["The values leave out spin–orbit coupling, which takes the crystal's gap from 2.20 to 2.16 eV, and can move both band edges.", "The remaining notes are on the crystal's structure and ground state.", "The crystal's relaxation moved far from the starting structure."]}, "run_times": {"this_property": ["The learned potential PET-OMat, first guess at the structure, which DFT may not use (80 atoms): 21 s on 4 vCPUs (Intel Xeon).", "The learned potential PET-OMat, screening and relaxations of candidate slabs, 5 runs: from 8 s (at most 128 atoms) to 32 min (at most 200 atoms, 7 faces) on 16 vCPUs (AMD EPYC), summing to 51 min.", "r²SCAN+rVV10 relaxation in a fixed cell, 5 runs (cell with vacuum): from 58 s (80 atoms, 9 k-points, 14 steps) to 3.6 min (160 atoms, 9 k-points, 8 steps) on 16 vCPUs, summing to 11 min.", "r²SCAN+rVV10 single point, 10 runs: from 8 s (80 atoms, 18 k-points) to 73 s (160 atoms, 9 k-points, cell with vacuum) on 16 vCPUs, summing to 5.8 min.", "r²SCAN+rVV10 single point with band energies, 4 runs: from 11 s (80 atoms, 9 k-points, bands at 1 k-point) to 2.5 min (240 atoms, 6 k-points, bands at 10 k-points, cell with vacuum) on 16 vCPUs, summing to 4.1 min.", "HSE06 single point with band energies (80 atoms, 9 k-points, bands at 1 k-point): 52 s on 32 vCPUs (AMD EPYC).", "HSE06 single point, 2 runs (cell with vacuum): 62 s (80 atoms, 4 k-points) and 1.9 min (160 atoms, 2 k-points) on 16 vCPUs.", "Together these used 20 vCPU-hours.", "These runs were for 3 cuts of its faces together."]}}